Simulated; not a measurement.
{"formula": "Cs3MnBr7", "space_group": "P4/mbm", "property": "magnetic ordering temperature, exchange couplings and magnons", "method": {"name": "r²SCAN+U+rVV10 (U = 1.7 eV on Mn) fit to collinear orders' energies, with a classical Monte Carlo", "program": "The DFT code and UppASD 6.0.2", "known_error": "On oxides and fluorides with a U it was mostly too low, and came within a quarter of the measured ordering temperature for 7 of 9 in our first test but only 1 of 11 in a second, where it gave 0.1 to 2 times the measured one, and it was far too high for a ferromagnetic iodide."}, "notes": ["The couplings are from the energies of collinear orders, with the relaxed crystal held. 9 runs were made, in cells of up to 44 atoms. The k-meshes have 12 to 24 points.", "The Curie–Weiss temperature is much rougher than an ordering temperature, and can have the wrong sign where couplings compete.", "A coupling's neighbours are the number of such pairs that an atom of its first site has, on average.", "With the same couplings, quantum spins S would have mean-field and Curie–Weiss temperatures (S + 1)/S times as large as these classical ones.", "With a U the couplings and magnons may still be too strong. Classical spins order too low, which can hide that in the temperature.", "The remaining notes are on the crystal's structure and ground state.", "In our tests on five chlorides and bromides, the gap in r²SCAN with a U was up to 1.5 eV too narrow.", "r²SCAN+U+rVV10 can choose the wrong magnetic order, or give one to a crystal that really has none."], "caution": "Some of these results are doubtful; see the notes after them.", "structure": {"cell": {"a": 10.298, "c": 7.451}, "sites": [["Cs", "2a", 0, 0, 0], ["Cs", "4h", 0.1763, 0.6763, 0.5], ["Mn", "2d", 0, 0.5, 0], ["Br", "2b", 0, 0, 0.5], ["Br", "4g", 0.1698, 0.6698, 0], ["Br", "8k", 0.3806, 0.8806, 0.2358]], "relaxed_in": "r²SCAN+U+rVV10 (U = 1.7 eV on Mn)", "starting_structure": "a calculated one from the Alexandria database"}, "values": {"curie_temperature_K": 32, "mean_field_temperature_K": 75, "curie_weiss_temperature_K": 75, "model_keeps_the_order": true, "magnon_bandwidth_meV": 26, "mean_spins_with_what_they_induce_μB": {"Mn": 3.0}, "chief_couplings": [{"pair": "Mn–Mn", "distance_Å": 7.28, "neighbours": 4, "J_meV": 4.83}]}, "ground_state": {"method": "r²SCAN+U+rVV10", "program": "dft", "energy_above_hull_meV_per_atom": 67, "magnetic_order": "ferromagnetic"}, "notes_on_the_results": {"notes": ["They are fitted to E = −Σ J e·e over pairs of unit vectors, so a positive J favours parallel spins. There are 2 couplings, out to 7.5 Å, which take in those of longer bonds. Of the couplings, 1 is too small to tell from none, and taken as none. The fit misses the energies by 1.0 meV per spin, where those energies span 21 meV per spin. So large a misfit could hide weak couplings that matter, so the results are rough.", "All of one atom's couplings add up to: Mn +19.3 meV.", "In the model this order is stable against every small turn, so no spiral, canting or other order lies lower.", "In one direction its order has next to no stiffness, since its layers or chains are hardly coupled or since couplings cancel, and a lone layer or chain of such spins never quite orders. So the Monte Carlo's figure is only an estimate: the temperature at which the order spreads across the finite sample that was simulated, or across one of its layers. Whether and where the real crystal orders would depend on its anisotropy and on quantum fluctuations, which are left out.", "The magnons are from linear spin-wave theory without anisotropy, and some spins twist almost freely, at least in one direction, so no stiffness is given for the long waves."]}, "run_times": {"this_property": ["r²SCAN+U+rVV10 single point, 9 runs (spin-polarised): from 19 s (22 atoms, 24 k-points) to 39 s (44 atoms, 18 k-points) on 16 vCPUs (Intel Xeon), summing to 4.7 min.", "UppASD, classical Heisenberg Monte Carlo temperature scan with the model's ground state and spin waves (2 spins and 4 couplings per cell, supercells of some thousands of spins): 30 s on 16 vCPUs (AMD EPYC).", "Together these used 83 vCPU-minutes."]}}